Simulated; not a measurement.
{"formula": "RbAuThS3", "space_group": "Cmcm", "property": "spin–orbit splittings at the band edges", "method": {"name": "r²SCAN with spin–orbit coupling", "program": "dft", "known_error": "In our tests on 11 semiconductors with no atom heavier than tellurium, r²SCAN's split-off energies were typically 5% under the measured ones (in Carrier and Wei, arXiv:cond-mat/0403409), while its gaps are usually too narrow, and its spin splittings have had only one test against measurement (Sakano et al., arXiv:1205.3005)."}, "notes": ["The bands, and so the gap, were made self-consistent with spin–orbit coupling, with no atom moved.", "The crystal has an inversion, which with time reversal keeps every level twofold, so no band's spins are split.", "Coordinates of k are in the reciprocal axes of the conventional cell.", "The remaining notes are on the crystal's structure and ground state.", "The gap in r²SCAN+rVV10 is typically 20 to 30% too narrow, by our tests."], "values": {"r²SCAN_gap_without_the_coupling_eV": 2.58, "r²SCAN_gap_with_the_coupling_eV": 2.51, "valence_top_at": "zone-boundary point k = (0, 1, 0)", "conduction_bottom_at": "Γ", "valence_spin_splitting_meV": 0, "valence_spin_splitting_coefficient_α_eV_Å": 0, "conduction_spin_splitting_meV": 0, "conduction_spin_splitting_coefficient_α_eV_Å": 0}, "structure": {"cell": {"a": 4.169, "b": 14.423, "c": 10.584}, "sites": [["Rb", "4c", 0, 0.2584, 0.25], ["Au", "4c", 0, 0.5507, 0.25], ["Th", "4a", 0, 0, 0], ["S", "4c", 0, 0.937, 0.25], ["S", "8f", 0, 0.3727, 0.5444]], "relaxed_in": "r²SCAN+rVV10", "starting_structure": "a calculated one from the Open Quantum Materials Database"}, "ground_state": {"method": "r²SCAN+rVV10", "program": "dft", "energy_above_hull_meV_per_atom": 18, "magnetic_order": "none"}, "notes_on_the_results": {"notes": ["Without the coupling, neither edge is a threefold level that lies clear of the other bands, so no split-off energy is given."]}, "run_times": {"this_property": ["r²SCAN single point, 2 runs (12 atoms): 10 s (48 k-points) and 21 s (144 k-points) on 4 vCPUs (Intel Xeon).", "r²SCAN single point with band energies (12 atoms, 48 k-points, bands at 52 k-points): 8 s on 16 vCPUs (Intel Xeon).", "r²SCAN single point with band energies (12 atoms, 48 k-points, bands at 8 k-points): 12 s on 4 vCPUs (Intel Xeon).", "r²SCAN+SOC single point with band energies (12 atoms, 48 k-points, with a search for the band edges over many further k-points): 10 s on 16 vCPUs (AMD EPYC).", "Together these used 7.7 vCPU-minutes."]}}